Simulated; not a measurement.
{"material": "amorphous SiO₂/largely crystalline HfO₂ with an oxide layer of Tb, at 10.9×10¹⁴ cations/cm²", "family": "thinner and thicker dipole layers between amorphous silica and largely crystalline hafnia", "design": {"dopant": "Tb", "codopant": null, "share": 50, "cations": 12}, "added_cations_1e14_per_cm2": {"Tb": 10.88}, "method": "Learned potentials made this structure. NEP89 quenched the two films, and PET-MAD relaxed them, and then, with every mass set to 25 u, melted the middle of the stack at 5000 K, held it at 3200 K for 4.5 ps, cooled it to 1400 K in 9 ps and then to 100 K, and relaxed it. r²SCAN in our DFT code at 500 eV (PAW, Γ point, dipole correction) then relaxed it for up to 12 steps, towards 0.12 eV/Å. Atoms tagged 0 stayed where the potentials put them, and those tagged 2 moved as one body. The undoped stacks' and crystalline oxides' values were calculated beforehand in our DFT code, with the same PAW files. A threshold shift is the vacuum step of a blank, which is the same stack with a layer of HfO₂, less this stack's. The learned potential is poor for open 4f shells, so it melted Y in place of Tb, and only the DFT relaxation tells the two apart. There Tb is trivalent, with its 4f electrons held in the core, so their levels are left out of the gap. The blank's layer has as many cations as this one. What HSE06 adds to the blank is taken from a blank with eight. No cell was tested for whether bonds still join the silica to the hafnia.", "check_against_measurements": "At this dose the method failed its check. With La, Al and Y, mean shifts from the blank were 0.37 V off, where predicting no shift gives 0.29, though the three came out in the measured order. From the stack with no layer, which wasn't the check's zero, they were 0.20 V off. The measured values were interpolated or scaled from other doses, and the other elements and quantities are unchecked at this one. No measured shift was compared for Tb.", "limits": "There is no silicon channel, gate metal or fixed charge, and the layer was put at the interface by hand. The potentials have no explicit long-range electrostatics. PET-MAD's energies favour large dipoles more than r²SCAN's do, so it probably exaggerates differences between layers. The slab's free faces can set its gap. The melt's height is fixed by an assumed volume for each oxide, which the added thickness mostly repeats.", "note": "This is one small glass. Its step scatters from glass to glass by 0.6 to 1.2 V, depending on the layer, so only the mean of many is a prediction. A state's shares are as our DFT code divides it among the atoms, and another division would give other shares.", "caution": "Some of these results are doubtful; see the notes after them.", "zero_of_the_shifts": "The blank only adds HfO₂ to HfO₂, which should shift nothing, yet its vacuum step lies 0.41 ± 0.05 V from that of the stack with no layer, for an unknown cause. So the zero of these shifts is unsure by about that much, and those from the blank were mostly more negative than the measured ones.", "threshold_shift_of_all_cells_V": {"mean": -0.633, "standard_error": 0.089, "cells": 128, "mean_from_the_stack_with_no_layer": -0.223}, "r2SCAN": {"vacuum_step_hafnia_less_silica_eV": -0.486, "slab_gap_eV": 4.335, "highest_filled_state_shares": {"O": 0.95, "Si": 0.0, "Hf": 0.04, "Tb": 0.01}, "lowest_empty_state_shares": {"O": 0.65, "Si": 0.08, "Hf": 0.11, "Tb": 0.16}, "threshold_shift_V": -1.43, "largest_force_left_eV_per_angstrom": 0.916, "dopants": {"Tb": {"effective_coordination_number": 5.29, "oxygen_bond_angstrom": 2.264, "share_of_its_oxygens_on_Si": 0.41, "share_of_its_oxygens_on_Hf": 0.49}}, "Si_O_Si_bridges": 41, "oxygens_on_one_Si": 14, "O_O_bonds": 0}, "structure_from_the_learned_potentials": {"cell_angstrom": [10.5, 10.5, 31.0], "elements": "O Si Si Si O O O Si O O O Si Si O Si O Si Si Si O Si O O Si O O O Si Si O O O O O Si O O Si O O Si O O O O Si O O Si O O O O Si O Si O O O Si Si O O Si O O O O O O O O O O O O O O O Hf O O O Hf O O O Hf O O Hf O Hf O O O O Hf O O O Hf O O Hf O O Hf Hf Hf O O O Hf O Hf O O O O O Hf Hf Hf Hf O O O Hf Hf O O Hf O O O Hf Hf Hf O Hf O O O Tb Tb O O Tb Tb Tb Tb Tb O Tb O Tb O O O O O O O O Tb O O O O Tb O O Tb", "tags": "001111000001101110010001101001100011101001111100110101001111100011011110122121111112121212212111211222211221211221212212121221111222122211212221111111111111111111111111111111", "positions_angstrom": [[3.377, 3.662, 6.086], [4.443, 4.417, 7.069], [7.188, 6.607, 9.238], [6.585, 4.159, 10.971], [6.723, 5.173, 14.944], [2.854, 7.096, 12.71], [4.053, 10.207, 8.534], [3.452, 9.07, 7.531], [10.32, 10.194, 5.899], [0.429, 7.787, 7.182], [9.6, 4.135, 7.397], [2.861, 8.646, 12.44], [4.089, 9.994, 10.191], [0.727, 4.237, 5.442], [9.071, 3.224, 15.613], [3.657, 0.935, 10.773], [10.429, 8.758, 13.39], [1.226, 7.245, 8.531], [0.24, 4.218, 8.516], [9.591, 4.64, 14.994], [5.361, 7.169, 7.014], [0.87, 9.965, 8.354], [9.397, 2.346, 5.408], [9.542, 8.562, 10.309], [0.876, 1.13, 10.228], [4.699, 8.564, 6.627], [6.737, 8.039, 12.922], [9.644, 3.925, 5.81], [10.428, 0.563, 9.029], [9.875, 10.048, 14.23], [9.287, 10.094, 9.724], [4.219, 6.012, 6.947], [7.773, 5.666, 8.041], [6.551, 6.678, 6.022], [2.17, 1.645, 11.083], [5.21, 3.334, 10.788], [10.305, 3.675, 9.936], [0.819, 9.331, 6.854], [6.304, 0.252, 13.05], [2.749, 7.837, 8.369], [1.814, 3.294, 6.288], [8.281, 7.626, 9.867], [9.442, 2.35, 12.16], [1.525, 9.188, 13.208], [2.131, 4.758, 13.535], [3.238, 5.539, 12.707], [6.019, 4.172, 6.677], [0.948, 5.666, 8.627], [5.84, 9.275, 12.49], [5.493, 9.481, 10.853], [9.992, 1.498, 7.776], [9.639, 8.732, 11.937], [1.41, 1.772, 5.878], [3.816, 3.947, 10.191], [2.364, 9.515, 6.403], [7.235, 5.285, 6.532], [4.628, 5.444, 13.619], [2.491, 3.119, 10.505], [0.424, 7.856, 9.831], [9.283, 3.628, 11.203], [5.815, 4.317, 13.887], [4.112, 3.984, 8.594], [5.928, 7.349, 8.542], [10.37, 1.303, 6.194], [6.553, 5.668, 10.395], [7.835, 3.354, 10.414], [1.483, 3.366, 7.886], [4.205, 9.341, 13.124], [2.939, 9.005, 10.855], [9.264, 5.07, 11.92], [3.581, 5.269, 11.123], [8.346, 4.826, 5.415], [1.56, 1.575, 21.82], [3.368, 5.384, 23.774], [10.367, 0.133, 23.771], [7.098, 1.617, 19.832], [6.866, 7.911, 23.584], [6.876, 4.204, 19.701], [3.096, 1.042, 15.564], [3.396, 8.261, 21.443], [5.12, 6.836, 21.898], [1.51, 4.157, 21.735], [6.69, 9.576, 19.777], [10.368, 3.91, 25.16], [1.703, 9.421, 21.626], [8.616, 2.616, 25.531], [8.619, 4.035, 21.663], [1.617, 1.247, 24.054], [5.052, 9.386, 21.605], [5.116, 7.869, 25.539], [3.368, 3.909, 25.157], [10.225, 1.659, 19.863], [5.119, 1.246, 24.054], [3.104, 4.398, 19.817], [1.628, 6.848, 21.865], [5.246, 1.496, 21.81], [3.366, 2.658, 23.57], [8.64, 0.242, 20.074], [5.088, 4.011, 21.603], [1.621, 5.056, 25.591], [3.367, 0.131, 23.768], [8.617, 6.502, 24.071], [1.616, 2.616, 25.524], [5.096, 2.983, 14.348], [1.581, 5.7, 20.112], [8.618, 10.313, 25.588], [10.368, 5.386, 23.778], [6.767, 8.193, 21.537], [10.366, 9.166, 25.166], [1.688, 0.45, 20.057], [5.008, 4.266, 17.506], [5.117, 2.615, 25.526], [10.36, 2.662, 23.573], [10.268, 8.178, 18.236], [5.118, 5.055, 25.589], [10.438, 8.337, 21.581], [10.358, 7.913, 23.585], [8.615, 7.87, 25.546], [8.623, 1.477, 21.908], [6.866, 2.659, 23.571], [6.79, 7.023, 19.828], [8.617, 1.249, 24.056], [6.891, 2.922, 21.455], [5.12, 6.498, 24.067], [6.869, 3.908, 25.159], [0.072, 9.592, 19.766], [8.611, 9.332, 21.497], [3.357, 1.748, 19.976], [5.063, 0.452, 20.043], [3.367, 9.164, 25.163], [6.869, 5.384, 23.776], [1.618, 10.312, 25.585], [10.328, 2.985, 21.486], [5.116, 10.311, 25.586], [1.615, 7.87, 25.538], [8.619, 5.057, 25.592], [7.087, 8.258, 18.246], [3.258, 3.099, 21.481], [6.868, 9.164, 25.165], [3.335, 7.033, 19.804], [1.618, 6.499, 24.068], [6.868, 0.131, 23.771], [3.365, 7.909, 23.582], [8.497, 6.841, 21.967], [4.07, 1.218, 13.64], [0.226, 2.955, 17.979], [8.619, 7.036, 17.867], [6.789, 4.293, 12.594], [3.406, 2.398, 17.347], [1.266, 5.455, 15.353], [8.592, 5.608, 20.105], [4.971, 5.945, 16.09], [6.67, 2.898, 17.941], [8.666, 3.469, 17.218], [8.401, 6.09, 13.528], [10.213, 7.333, 14.124], [5.032, 5.467, 19.986], [2.139, 1.524, 12.676], [8.625, 9.665, 18.156], [3.354, 9.693, 19.603], [10.484, 4.375, 19.71], [10.274, 7.083, 20.067], [10.312, 2.147, 15.834], [1.085, 9.061, 16.995], [5.39, 7.718, 17.341], [1.055, 0.369, 15.725], [1.264, 6.704, 18.203], [7.881, 2.418, 14.896], [1.808, 3.918, 16.87], [1.6, 1.195, 18.026], [2.967, 8.025, 17.733], [5.185, 1.256, 18.114], [3.01, 6.713, 16.006], [8.389, 1.01, 13.372]]}, "structure_after_r2SCAN": {"cell_angstrom": [10.5, 10.5, 31.0], "elements": "O Si Si Si O O O Si O O O Si Si O Si O Si Si Si O Si O O Si O O O Si Si O O O O O Si O O Si O O Si O O O O Si O O Si O O O O Si O Si O O O Si Si O O Si O O O O O O O O O O O O O O O Hf O O O Hf O O O Hf O O Hf O Hf O O O O Hf O O O Hf O O Hf O O Hf Hf Hf O O O Hf O Hf O O O O O Hf Hf Hf Hf O O O Hf Hf O O Hf O O O Hf Hf Hf O Hf O O O Tb Tb O O Tb Tb Tb Tb Tb O Tb O Tb O O O O O O O O Tb O O O O Tb O O Tb", "tags": "001111000001101110010001101001100011101001111100110101001111100011011110122121111112121212212111211222211221211221212212121221111222122211212221111111111111111111111111111111", "positions_angstrom": [[3.377, 3.662, 6.086], [4.443, 4.417, 7.069], [7.15, 6.57, 9.239], [6.462, 4.132, 10.929], [6.8, 5.69, 14.543], [2.721, 7.303, 12.518], [4.053, 10.207, 8.534], [3.452, 9.07, 7.531], [10.32, 10.194, 5.899], [0.429, 7.787, 7.182], [9.6, 4.135, 7.397], [2.788, 8.867, 12.313], [4.083, 10.149, 10.168], [0.727, 4.237, 5.442], [8.968, 4.007, 15.139], [3.575, 1.075, 10.768], [10.331, 9.137, 13.21], [1.226, 7.245, 8.531], [0.24, 4.218, 8.516], [9.606, 5.27, 14.419], [5.361, 7.169, 7.014], [0.87, 9.965, 8.354], [9.397, 2.346, 5.408], [9.481, 8.557, 10.231], [0.806, 1.154, 10.252], [4.699, 8.564, 6.627], [6.461, 8.32, 13.155], [9.644, 3.925, 5.81], [10.428, 0.563, 9.029], [9.756, 10.507, 13.81], [9.263, 10.088, 9.667], [4.219, 6.012, 6.947], [7.773, 5.666, 8.041], [6.551, 6.678, 6.022], [2.065, 1.769, 11.053], [5.018, 3.38, 10.856], [10.242, 3.668, 9.901], [0.819, 9.331, 6.854], [6.222, 0.555, 13.071], [2.749, 7.837, 8.369], [1.814, 3.294, 6.288], [8.206, 7.632, 9.842], [9.343, 2.666, 12.155], [1.402, 9.488, 12.878], [2.234, 4.972, 13.385], [3.228, 5.765, 12.454], [6.019, 4.172, 6.677], [0.948, 5.666, 8.627], [5.712, 9.589, 12.538], [5.495, 9.731, 10.888], [9.992, 1.498, 7.776], [9.47, 8.663, 11.866], [1.41, 1.772, 5.878], [3.7, 4.046, 10.14], [2.364, 9.515, 6.403], [7.235, 5.285, 6.532], [4.749, 5.777, 13.137], [2.36, 3.242, 10.477], [0.381, 7.859, 9.809], [9.126, 3.806, 11.065], [5.812, 4.644, 13.788], [4.112, 3.984, 8.594], [5.928, 7.349, 8.542], [10.37, 1.303, 6.194], [6.434, 5.66, 10.382], [7.701, 3.365, 10.276], [1.483, 3.366, 7.886], [4.074, 9.626, 13.043], [2.941, 9.139, 10.728], [8.982, 5.334, 11.523], [3.46, 5.474, 10.852], [8.346, 4.826, 5.415], [1.563, 2.589, 20.966], [3.315, 6.437, 22.884], [10.314, 1.186, 22.881], [7.087, 2.637, 18.978], [6.814, 8.965, 22.694], [6.839, 5.199, 18.85], [3.235, 1.354, 15.148], [3.372, 9.243, 20.555], [5.058, 7.873, 20.998], [1.492, 5.177, 20.884], [6.683, 10.61, 18.95], [10.315, 4.963, 24.269], [1.656, 10.404, 20.77], [8.563, 3.67, 24.641], [8.586, 5.061, 20.792], [1.564, 2.3, 23.163], [5.018, 10.402, 20.747], [5.064, 8.922, 24.649], [3.315, 4.962, 24.266], [10.261, 2.566, 19.109], [5.066, 2.299, 23.163], [3.042, 5.362, 18.927], [1.578, 7.843, 20.972], [5.164, 2.54, 20.938], [3.313, 3.711, 22.68], [8.596, 1.26, 19.229], [5.037, 5.034, 20.683], [1.568, 6.11, 24.7], [3.314, 1.184, 22.878], [8.564, 7.555, 23.181], [1.564, 3.669, 24.634], [4.872, 3.532, 14.515], [1.547, 6.656, 19.222], [8.565, 11.366, 24.697], [10.315, 6.439, 22.888], [6.723, 9.192, 20.642], [10.313, 10.219, 24.276], [1.657, 1.371, 19.253], [5.094, 5.627, 16.765], [5.064, 3.668, 24.635], [10.307, 3.715, 22.682], [10.223, 9.089, 17.308], [5.065, 6.109, 24.699], [10.393, 9.293, 20.661], [10.305, 8.966, 22.694], [8.562, 8.923, 24.656], [8.578, 2.503, 21.037], [6.813, 3.713, 22.681], [6.738, 8.059, 18.906], [8.564, 2.302, 23.166], [6.853, 3.963, 20.56], [5.067, 7.551, 23.177], [6.816, 4.962, 24.269], [0.063, 10.51, 18.849], [8.594, 10.34, 20.617], [3.3, 2.728, 19.046], [5.04, 1.452, 19.224], [3.314, 10.218, 24.272], [6.816, 6.438, 22.886], [1.566, 11.365, 24.694], [10.299, 4.01, 20.641], [5.063, 11.364, 24.695], [1.562, 8.923, 24.648], [8.566, 6.111, 24.701], [7.063, 9.354, 17.379], [3.236, 4.097, 20.584], [6.815, 10.217, 24.275], [3.227, 8.032, 18.88], [1.565, 7.552, 23.177], [6.815, 1.184, 22.881], [3.312, 8.962, 22.692], [8.471, 7.86, 21.045], [4.196, 1.714, 13.355], [0.229, 3.758, 17.299], [8.522, 8.05, 16.928], [6.697, 4.06, 12.528], [3.406, 3.135, 16.581], [1.394, 6.366, 15.023], [8.544, 6.575, 19.168], [5.238, 7.215, 15.161], [6.564, 3.971, 17.011], [8.725, 4.392, 16.69], [8.445, 6.608, 13.172], [10.158, 7.826, 14.109], [4.979, 6.454, 18.982], [2.016, 1.708, 12.653], [8.61, 10.689, 17.26], [3.351, 10.661, 18.776], [10.463, 5.313, 18.885], [10.274, 8.031, 19.121], [10.035, 2.762, 15.166], [1.047, 9.907, 16.069], [5.377, 9.048, 16.39], [1.068, 1.219, 14.888], [1.187, 7.537, 17.173], [7.577, 3.25, 14.781], [1.839, 4.707, 16.301], [1.557, 1.976, 17.181], [2.986, 9.086, 16.859], [5.238, 2.206, 17.319], [3.182, 7.649, 15.234], [8.228, 1.558, 13.529]]}, "notes_on_the_results": {"known_limit": "Where our DFT code holds a lanthanide's 4f shell in the core, it uses pslibrary's PAW files with an added f projector. That projector was set by agreement with VASP, so a repeat in VASP isn't wholly independent. "}, "run_times": ["melt and quench of 2 cells with the learned potential PET-MAD, 64 runs (174 atoms): 2,714 to 5,619 s each on 4 vCPUs (AMD EPYC, Intel Xeon).", "r²SCAN relaxation in our DFT code, 128 runs (174 atoms): 144 to 793 s each on 16 vCPUs (AMD EPYC, Intel Xeon).", "HSE06 single point in our DFT code, 4 runs (174 atoms): 538 to 1,112 s each on 16 vCPUs (AMD EPYC, Intel Xeon)."]}